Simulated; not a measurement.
{"subject": "Diffusion of one Re adatom on Fe(110)", "series": ["Adatoms on Fe(110), in which the adatom changes", "Re adatoms on metals' bcc (110) faces, in which the substrate's metal changes"], "substrate": "The cell has Fe₆₄ and one adatom, in 9.91 × 9.91 Å at 109°, and is 21.6 Å high. It was cut from the bcc crystal (a = 2.861 Å in RPBE), with close-packed rows along x, and its lowest 32 atoms are held. In RPBE the slab's moments of over 0.3 μB are all parallel. The clean slab was relaxed in each semilocal method, also from one random shake, which found nothing lower by over 0.02 eV. No other reconstruction was tried, whatever the real face does.", "method": {"RPBE": "Plane-wave PAW in the DFT code, with a cutoff of 420 eV (the middle of a smooth one), 3 × 3 k-points centred on Γ, Gaussian smearing of 0.15 eV extrapolated to zero, and a dipole correction. Spin is collinear, with a free moment. Each site and saddle is converged to 0.03 eV/Å on DFT's own forces, and each saddle's DFT curvature along its path is negative or nearly zero, unless a doubt says otherwise. Forces had an SCF tolerance of 1e-6 eV an atom, which is looser than the default. Each energy had the default, and the program's search for lower electronic states. In a magnetic slab that search keeps the order of the slab's moments.", "r²SCAN+rVV10": "Converged in the same way at its own lattice constant (-0.2%), with a cutoff of 510 eV. Its points began at RPBE's, and it had no search of its own for other sites or paths.", "search": "The learned potential PET-OMat-S v1.0.0, corrected to this case's 9 RPBE points, proposed the structures. From 6 unlike places it found 1 site and traced 2 paths between sites, and 1 exchange with one surface atom, of which DFT followed the lowest if it came within about 0.6 eV of the hops. Every energy here is DFT's, but which sites a saddle joins, and the stability of each point in other directions, rest on that corrected potential. An exchange that DFT didn't follow can still end far below the adatom's lowest site.", "left_out": "The energies have no zero-point or thermal part, and no spin–orbit coupling. The cell is neutral, and the surface has no defects but those named."}, "known_errors": ["Against 87 measured barriers on flat faces, mostly of metals, r²SCAN+rVV10's median error is 26% (0.08 eV), more often too high than too low, which misses our mark of 20%. Between cases that share an adatom or a substrate and differ by over 0.1 eV, it has the right order in 169 of 186 pairs, with a mean error of 47% of the mean difference. The measurements have errors too, and those of different laboratories sometimes differ severalfold. On the 67 that all three have, the median errors are 25% in r²SCAN+rVV10, 26% in PBEsol and 19% in RPBE.", "Against 26 measured adsorption energies of metal atoms, nearly all on metals, r²SCAN+rVV10's median error is 26% (0.53 eV; always guessing the measured median gives 15%), and it binds too strongly in 21. That misses our mark of 10%.", "A harder search from other starts, begun on another potential, was made for 24 random cases of this sort. It changed none of 31 barriers by over 0.03 eV, and 2 more had a value in only one of the searches. Rearranged structures are only met by chance, and it met one over 0.1 eV below the usual search's lowest in 1 of those cases. In one its lowest site was 1.6 eV (20%) higher.", "In 15 random cases on flat metals, two more layers with a finer k-mesh and more vacuum changed barriers by a mean of 0.01 eV (2% of their mean size) and at most 0.03 eV, and adsorption energies by a mean of 0.04 eV (1% or less of their mean size) and at most 0.14 eV. In 1 case the larger cell gave no barrier. In one more the two cells' lowest sites were unlike structures, 2.8 eV apart.", "In 11 random cases on flat metals, a wider cell changed barriers by a mean of 0.01 eV (3% of their mean size) and at most 0.07 eV, and adsorption energies by a mean of 0.04 eV (1% of their mean size) and at most 0.11 eV. In one more the two cells' lowest sites were unlike structures, 1.1 eV apart."], "meanings": "An adsorption energy is from the clean slab and the free atom, and is negative where the atom binds. A barrier for hopping is the highest saddle on the lowest route that was found from the adatom's lowest site to a copy of it, less that site's energy. A structure counts as rearranged, and not as a site, if an atom of the slab has left its place, or if the adatom lies over 2 Å below where it would touch the slab from above (by covalent radii).", "energies_eV": {"barrier for hopping, in the easiest direction": {"RPBE": 0.316, "r²SCAN+rVV10": 0.314}, "adsorption energy": {"RPBE": -5.198, "r²SCAN+rVV10": -5.365}}, "rates_per_second": {"about": "At 25, 100, 250 and 400 °C, for crossing one copy of that saddle from the site that its barrier counts from, by transition-state theory with no tunnelling or recrossing. Every method takes RPBE's prefactors, which treat the adatom alone, on a held slab, as a quantum harmonic oscillator. The prefactors haven't been checked against measurements, and an error of 0.1 eV in a barrier changes a rate 49-fold at 25 °C and 5.6-fold at 400 °C.", "hopping, in the easiest direction": {"prefactor": "9.8e11, 9.8e11, 9.8e11, 9.9e11 (from vibrations of 1.2, 2.8 and 4.8 THz at the site, and 3.1 and 5.3 THz across the saddle)", "RPBE": "4.5e6, 5.3e7, 8.9e8, 4.2e9", "r²SCAN+rVV10": "4.8e6, 5.6e7, 9.3e8, 4.4e9"}}, "routes_in_RPBE": {"barrier for hopping, in the easiest direction": "Routes of this height span the whole plane. On the corrected potential one of them has 1 move, of 2.5 Å, and advances by (0.8, -2.3) Å."}, "sites_and_saddles_in_RPBE": {"lowest site": {"place": "a long bridge (the lattice's own site)", "nearest_neighbours_A": "2 Fe at 2.23, 2 Fe at 2.46", "height_over_the_clean_slab's_outermost_atom_A": 1.52, "most_displaced_atom_of_the_slab": "Fe, by 0.15 Å", "adatom's_Bader_charge_e": -0.2, "adatom's_Hirshfeld_moment_muB_along_the_top_layer's": -1.18, "change_in_the_work_function_eV": -0.4, "atoms_around_the_adatom_A": "Re 0.00 0.00 0.00; Fe 0.90 1.27 -1.60; Fe -0.90 -1.27 -1.60; Fe 1.61 -1.14 -1.47; Fe -1.61 1.14 -1.47; Fe 0.00 0.00 -3.56; Fe 3.31 1.17 -1.50; Fe 0.00 -3.51 -1.50; Fe 0.00 3.51 -1.50; Fe -3.31 -1.17 -1.50"}, "saddle of the hop": {"energy_over_the_lowest_site_eV": 0.316, "place": "a short bridge", "nearest_neighbours_A": "2 Fe at 2.16", "height_over_the_clean_slab's_outermost_atom_A": 1.55, "most_displaced_atom_of_the_slab": "Fe, by 0.19 Å", "adatom's_Bader_charge_e": -0.19, "adatom's_Hirshfeld_moment_muB_along_the_top_layer's": -1.0, "change_in_the_work_function_eV": -0.4, "adatom's_rough_share_of_the_motion_along_the_path": 0.96, "atoms_around_the_adatom_A": "Re 0.00 0.00 0.00; Fe 1.37 -0.05 -1.67; Fe -1.37 0.05 -1.67; Fe 0.39 2.23 -1.46; Fe -0.39 -2.23 -1.46; Fe -2.09 2.34 -1.53; Fe 2.09 -2.34 -1.53; Fe -0.42 1.18 -3.60; Fe 0.42 -1.18 -3.60; Fe 2.87 2.31 -1.55; Fe -2.88 -2.31 -1.55; Fe 3.72 -0.03 -1.54; Fe -3.72 0.03 -1.54"}}, "clean_surface": {"work_function_eV": {"RPBE": 4.62, "r²SCAN+rVV10": 4.99}, "top_layer's_d_band_centre_from_the_Fermi_level_eV": {"RPBE": {"Fe": -0.7}}, "largest_Hirshfeld_moment_of_an_atom_muB": {"RPBE": 2.73, "r²SCAN+rVV10": 2.88}}, "free_atom": {"moment_muB": {"RPBE": 5.0, "r²SCAN+rVV10": 5.0}}, "run_times": ["r²SCAN+rVV10 relaxation of a bulk metal in the DFT code (1 atoms): 10 s on 8 vCPUs (AMD EPYC).", "r²SCAN+rVV10 relaxation of a clean slab (64 atoms): 313 s on 16 vCPUs (AMD EPYC).", "RPBE relaxation of a bulk metal in the DFT code (1 atoms): 7 s on 8 vCPUs (AMD EPYC).", "RPBE relaxation of a clean slab, 2 runs (64 atoms): 170 to 349 s each on 16 vCPUs (Intel Xeon).", "search for sites and paths on the learned potential PET-OMat-S v1.0.0 (65 atoms): 81 s on 8 vCPUs (Intel Xeon).", "RPBE single points that steer the search in the DFT code, 2 runs (65 atoms): 19 to 33 s each on one H100.", "search for sites and paths on the learned potential PET-OMat-S v1.0.0, corrected to the DFT points so far, 2 runs (65 atoms): 106 to 144 s each on 8 vCPUs (Intel Xeon).", "RPBE points that settle a minimum, and its search for lower states, in the DFT code (65 atoms): 54 s on one H100.", "RPBE points that settle a saddle, and its search for lower states, in the DFT code (65 atoms): 39 s on one H100.", "RPBE single point of a clean slab, with the search for lower states, in the DFT code (64 atoms): 142 s on 16 vCPUs (AMD EPYC).", "RPBE states of a free atom in the DFT code (1 atoms): 10 s on 8 vCPUs (AMD EPYC).", "RPBE single points for the adatom's vibrations in the DFT code, 2 runs (65 atoms): 31 to 33 s each on one H100.", "r²SCAN+rVV10 single point of a clean slab, with the search for lower states, in the DFT code (64 atoms): 958 s on 16 vCPUs (Intel Xeon).", "r²SCAN+rVV10 states of a free atom in the DFT code (1 atoms): 32 s on 8 vCPUs (AMD EPYC).", "r²SCAN+rVV10 points that settle a minimum, and its search for lower states, in the DFT code (65 atoms): 43 s on one H100.", "r²SCAN+rVV10 points that settle a saddle, and its search for lower states, in the DFT code (65 atoms): 43 s on one H100."]}